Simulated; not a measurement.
{"material": "P6₃/mmc AlTi₄N₃(0001) on Pm-3m CoGa(111)", "family": "joints between two conductors", "design": {"substrate": "CoGa", "film": "AlTi4N3", "fit": 1}, "method": "One abrupt interface between two stoichiometric slabs in vacuum, at 0 K, with the film strained to the substrate. Indices are on the axes of each space group's standard setting. Each crystal was relaxed beforehand in r²SCAN+rVV10 in VASP. The learned potential PET-MAD ranked its faces and endings, and with D3 chose the arrangement, and but for magnetic metals and some other magnets set the film's thinning and inner displacements and each slab's far face, which DFT holds as they are. r²SCAN+rVV10 in our DFT code (PAW, 480 eV, dipole correction) relaxed up to 6 Å on each side of the interface, and the same atoms of each slab alone, for up to three pairs of endings. The values are those of the pair with the highest work of separation less the cost of its two cuts, which is the potential's less what the bare slabs gain in DFT.", "check_against_measurements": {"summary": "The works were compared with published values for 30 pairs. The 6 pairs of solid elements, whose values rest on estimated surface energies, were 0.27 J/m² off (root mean square), but the 24 of a metal on a carbide, nitride or boride, mostly measured as liquid drops and then raised by 28% (the median by which the solid metals' calculated surface energies exceed their liquids' measured surface tensions), were 1.3 J/m² too high on average, and their differences hardly beat predicting none (1.15 against 1.26 J/m²). The work functions of 41 faces, nearly all of elements, were 0.31 eV off, and 0.11 eV too low on average. Works between other compounds, and the distance, are unchecked. About a fifth of the library was added after this comparison: most of its magnets, ordered alloys and semimetals, every crystal of over 24 atoms, and those with Pr, Nd or a noble gas.", "properties": {"work of separation": {"bar": "missed, with an error in a change of 1.18 J/m², against a bar of 0.45 and 1.44 for predicting no change", "least_change_taken_as_resolved": "1.45 J/m²"}, "contact potential": {"bar": "missed, with an error in a change of 0.41 eV, against a bar of 0.30 and 0.82 for predicting no change", "least_change_taken_as_resolved": "0.45 eV"}}}, "warnings": ["CoGa is taken to have no magnetic order, and so has no spin here, whether or not r²SCAN would give it a moment.", "Nothing tests how far the two crystals would react in time, or whether this interface could be grown. Other faces, endings or oxygen contents can give very different values."], "substrate": {"formula": "CoGa", "space_group": "Pm-3m", "lattice_lengths_A": [2.836, 2.836, 2.836], "face": "(111)", "cells_in_the_ending": 1, "outer_planes_before_relaxing": "Co, Ga at 0.8 Å, Co at 1.6 Å, Ga at 2.5 Å", "on_the_relaxed_bare_face": "each element's outermost atom lies at a depth of 0.0 Å for Co and 0.5 Å for Ga", "bare_work_function_eV": 4.53}, "film": {"formula": "AlTi4N3", "space_group": "P6_3/mmc", "lattice_lengths_A": [2.978, 2.978, 23.392], "face": "(0001)", "cells_in_the_ending": 1, "outer_planes_before_relaxing": "Ti, N at 1.2 Å, Ti at 2.4 Å", "on_the_relaxed_bare_face": "each element's outermost atom lies at a depth of 0.0 Å for Ti, 1.1 Å for N and 9.3 Å for Al", "note": "The lattice lengths are the unstrained crystal's, and the bare levels the strained film's.", "bare_work_function_eV": 4.88}, "fit": "7 cells of AlTi₄N₃(0001) on 4 of CoGa(111), with [41-50] along [10-1], in 55.7 Å² and 120 atoms; the film is strained by +1.8% and +1.8% in the plane and −1.0% along its normal", "values": {"work_of_separation_J_per_m2": 5.02, "shortest_distance_across_A": 2.11, "contact_potential_eV": 0.35}, "standard_errors": {}, "definitions": {"work_of_separation_J_per_m2": "The energy to part the interface into two relaxed slabs, with the film still strained.", "shortest_distance_across_A": "The shortest distance between an atom of the substrate and one of the film.", "contact_potential_eV": "The film's work function less the substrate's, on the bare faces that join."}, "search": ["the learned potential PET-MAD, with D3's dispersion, relaxed 64 placings of 4 pairs of endings, and has a work of separation of 5.38 J/m² for this one", "CoGa ends, before relaxing and in one cell of its face, in Co, Ga at 0.8 Å, Co at 1.6 Å, Ga at 2.5 Å", "AlTi₄N₃ ends, before relaxing and in one cell of its face, in Ti, N at 1.2 Å, Ti at 2.4 Å"], "other_endings": ["in the same DFT with AlTi₄N₃ ending in Al, Ti at 2.2 Å, which ranks 1.01 J/m² behind: contact potential −0.50 eV and work of separation 4.01 J/m², with a bare work function of 4.03 eV for AlTi₄N₃ and Al–Co nearest across (its joined cell's furthest atom, of Al, moved 1.10 Å)", "in the same DFT with CoGa ending in Ga, Co at 0.8 Å, Ga at 1.6 Å, Co at 2.5 Å, which ranks 1.06 J/m² behind: contact potential −0.08 eV and work of separation 3.93 J/m², with a bare work function of 4.96 eV for CoGa and Ti–Ga nearest across (its joined cell's furthest atom, of Ga, moved 0.33 Å)"], "bonding": "shortest distance across 2.11 Å (Ti–Co, the film's atom first); contacts within 1.17 times their covalent radii and 0.7 Å of both atoms' shortest: Ti–Co 14.4 per nm² at 2.11–2.94 Å, Ti–Ga 12.6 per nm² at 2.63–3.02 Å", "structure": {"cell_A": [[8.021, 0.0, 0.0], [-4.01, 6.946, 0.0], [0.0, 0.0, 38.4]], "symbols": "Ga Co Ga Co Ga Co Ga Co Ga Co Ga Co Ga Co Ga Co Ga Co Ga Co Ga Co Ga Co Ga Co Ga Co Ga Co Ga Co Ga Co Ga Co Ga Co Ga Co Ga Co Ga Co Ga Co Ga Co Ga Co Ga Co Ga Co Ga Co Ga Co Ga Co Ga Co Ga Co Al Ti N Ti N Ti N Ti Al Ti N Ti N Ti N Ti Al Ti N Ti N Ti N Ti Al Ti N Ti N Ti N Ti Al Ti N Ti N Ti N Ti Al Ti N Ti N Ti N Ti Al Ti N Ti N Ti N Ti", "substrate_atoms": 64, "positions_from_the_learned_potential_A": [[-2.0, 3.47, 7.61], [-0.0, 2.31, 8.47], [2.0, 1.16, 9.12], [6.01, 3.47, 10.09], [-0.0, 2.31, 10.85], [2.0, 1.16, 11.68], [6.02, 3.47, 12.49], [0.0, 2.32, 13.3], [2.01, 1.16, 14.12], [-2.0, 3.47, 14.91], [-0.0, 2.32, 15.77], [2.01, 1.16, 16.54], [6.0, 3.46, 17.32], [-0.03, 2.33, 18.22], [1.89, 1.09, 19.03], [3.92, 6.88, 19.65], [-4.01, 6.94, 7.61], [-2.01, 5.79, 8.47], [-0.0, 4.63, 9.12], [4.01, 6.94, 10.09], [-2.01, 5.79, 10.85], [-0.0, 4.63, 11.68], [4.01, 6.95, 12.49], [-2.01, 5.79, 13.3], [-0.0, 4.63, 14.12], [8.02, 0.0, 14.91], [-2.01, 5.78, 15.76], [-0.0, 4.63, 16.56], [0.01, 0.01, 17.31], [-1.98, 5.75, 18.2], [0.14, 4.73, 19.14], [-1.85, 3.56, 19.65], [2.01, 3.47, 7.61], [4.01, 2.31, 8.47], [6.02, 1.16, 9.12], [2.0, 3.47, 10.09], [4.01, 2.31, 10.85], [6.01, 1.16, 11.68], [2.0, 3.47, 12.49], [4.01, 2.32, 13.3], [6.02, 1.16, 14.12], [2.0, 3.47, 14.92], [4.01, 2.32, 15.76], [6.02, 1.16, 16.56], [2.0, 3.48, 17.33], [3.98, 2.31, 18.18], [5.95, 1.21, 19.15], [3.9, 0.1, 19.58], [0.0, 6.94, 7.61], [2.0, 5.79, 8.47], [4.01, 4.63, 9.12], [-0.0, 6.94, 10.09], [2.0, 5.79, 10.85], [4.01, 4.63, 11.68], [-0.0, 6.95, 12.49], [2.01, 5.79, 13.3], [4.01, 4.63, 14.12], [0.0, 6.94, 14.89], [2.01, 5.79, 15.76], [4.01, 4.64, 16.56], [0.01, 6.94, 17.27], [2.03, 5.83, 18.19], [4.04, 4.57, 19.13], [2.06, 3.36, 19.67], [4.21, 4.5, 30.79], [-2.67, 5.82, 28.59], [-2.1, 4.17, 27.46], [4.2, 4.5, 26.27], [-2.67, 5.81, 25.05], [-2.12, 4.17, 23.78], [4.21, 4.5, 22.54], [-2.64, 5.8, 21.32], [1.35, 3.51, 30.79], [2.49, 4.83, 28.59], [3.06, 3.18, 27.46], [1.34, 3.5, 26.27], [2.5, 4.83, 25.05], [3.07, 3.19, 23.8], [1.36, 3.51, 22.66], [2.48, 4.86, 21.43], [3.64, 1.52, 30.79], [4.78, 2.84, 28.59], [5.35, 1.19, 27.46], [3.63, 1.52, 26.27], [4.78, 2.85, 25.05], [5.35, 1.22, 23.85], [3.61, 1.53, 22.65], [4.73, 2.83, 21.37], [6.51, 2.52, 30.79], [-0.38, 3.84, 28.59], [0.2, 2.18, 27.46], [6.5, 2.51, 26.27], [-0.39, 3.84, 25.05], [0.2, 2.19, 23.85], [6.47, 2.53, 22.65], [-0.38, 3.8, 21.54], [0.78, 0.53, 30.79], [1.92, 1.85, 28.59], [2.49, 0.2, 27.46], [0.77, 0.53, 26.27], [1.92, 1.85, 25.05], [2.45, 0.18, 23.83], [0.77, 0.5, 22.64], [1.9, 1.85, 21.55], [-0.94, 5.49, 30.79], [0.2, 6.81, 28.59], [0.77, 5.16, 27.46], [-0.95, 5.49, 26.27], [0.2, 6.81, 25.05], [0.79, 5.14, 23.84], [-0.96, 5.46, 22.61], [0.19, 6.81, 21.65], [1.92, 6.48, 30.79], [7.07, 0.86, 28.59], [3.63, 6.15, 27.46], [1.91, 6.48, 26.27], [7.08, 0.85, 25.05], [3.65, 6.13, 23.8], [1.94, 6.5, 22.63], [7.09, 0.88, 21.56]], "relaxed_positions_A": [[-2.0, 3.47, 7.61], [-0.0, 2.31, 8.47], [2.0, 1.16, 9.12], [6.01, 3.47, 10.09], [-0.0, 2.31, 10.85], [2.0, 1.16, 11.68], [6.02, 3.47, 12.49], [0.0, 2.32, 13.3], [2.01, 1.16, 14.12], [-2.01, 3.47, 14.93], [-0.0, 2.31, 15.78], [2.01, 1.16, 16.56], [5.99, 3.45, 17.36], [-0.04, 2.32, 18.24], [1.89, 1.07, 19.07], [3.9, 6.89, 19.7], [-4.01, 6.94, 7.61], [-2.01, 5.79, 8.47], [-0.0, 4.63, 9.12], [4.01, 6.94, 10.09], [-2.01, 5.79, 10.85], [-0.0, 4.63, 11.68], [4.01, 6.95, 12.49], [-2.01, 5.79, 13.3], [0.0, 4.63, 14.12], [8.02, -0.0, 14.92], [-2.01, 5.78, 15.77], [-0.01, 4.62, 16.57], [0.02, 0.0, 17.35], [-1.98, 5.74, 18.21], [0.14, 4.7, 19.14], [-1.86, 3.56, 19.71], [2.01, 3.47, 7.61], [4.01, 2.31, 8.47], [6.02, 1.16, 9.12], [2.0, 3.47, 10.09], [4.01, 2.31, 10.85], [6.01, 1.16, 11.68], [2.0, 3.47, 12.49], [4.01, 2.32, 13.3], [6.02, 1.16, 14.12], [2.0, 3.47, 14.93], [4.01, 2.32, 15.77], [6.02, 1.16, 16.58], [1.99, 3.49, 17.36], [3.95, 2.3, 18.22], [5.92, 1.22, 19.2], [3.89, 0.06, 19.6], [0.0, 6.94, 7.61], [2.0, 5.79, 8.47], [4.01, 4.63, 9.12], [-0.0, 6.94, 10.09], [2.0, 5.79, 10.85], [4.01, 4.63, 11.68], [-0.0, 6.95, 12.49], [2.01, 5.79, 13.3], [4.01, 4.63, 14.12], [-0.0, 6.95, 14.9], [2.01, 5.79, 15.77], [4.0, 4.63, 16.59], [0.01, 6.94, 17.28], [2.03, 5.84, 18.22], [4.04, 4.58, 19.18], [2.05, 3.35, 19.71], [4.2, 4.53, 30.86], [-2.68, 5.85, 28.65], [-2.11, 4.2, 27.52], [4.19, 4.53, 26.34], [-2.69, 5.84, 25.1], [-2.12, 4.19, 23.83], [4.19, 4.53, 22.6], [-2.67, 5.85, 21.37], [1.34, 3.54, 30.86], [2.47, 4.86, 28.65], [3.05, 3.21, 27.52], [1.33, 3.53, 26.34], [2.48, 4.85, 25.11], [3.04, 3.19, 23.85], [1.35, 3.53, 22.71], [2.46, 4.86, 21.47], [3.63, 1.55, 30.86], [4.77, 2.87, 28.65], [5.34, 1.22, 27.52], [3.62, 1.55, 26.34], [4.76, 2.88, 25.11], [5.34, 1.23, 23.88], [3.6, 1.56, 22.68], [4.74, 2.87, 21.43], [6.49, 2.54, 30.86], [-0.39, 3.87, 28.65], [0.18, 2.21, 27.52], [6.48, 2.54, 26.34], [-0.4, 3.86, 25.11], [0.18, 2.21, 23.88], [6.45, 2.56, 22.7], [-0.4, 3.83, 21.57], [0.76, 0.56, 30.86], [1.9, 1.88, 28.65], [2.47, 0.23, 27.52], [0.75, 0.56, 26.34], [1.9, 1.87, 25.11], [2.45, 0.2, 23.87], [0.75, 0.53, 22.69], [1.88, 1.88, 21.57], [-0.96, 5.52, 30.86], [0.18, 6.84, 28.65], [0.75, 5.19, 27.52], [-0.97, 5.52, 26.34], [0.18, 6.84, 25.11], [0.78, 5.17, 23.87], [-0.98, 5.49, 22.67], [0.18, 6.84, 21.68], [1.91, 6.51, 30.86], [7.06, 0.89, 28.65], [3.62, 6.18, 27.52], [1.9, 6.51, 26.34], [7.06, 0.88, 25.11], [3.63, 6.16, 23.84], [1.93, 6.52, 22.67], [7.08, 0.9, 21.6]], "largest_force_eV_per_A": 0.045}, "run_times": ["structure search with the learned potential PET-MAD and D3 (120 atoms): 221 s on 16 vCPUs (AMD EPYC).", "r²SCAN+rVV10 relaxation of a slab in our DFT code, 7 runs (56 to 120 atoms): 25 to 351 s each on 16 vCPUs (AMD EPYC, Intel Xeon).", "r²SCAN+rVV10 single point of a slab in our DFT code, 2 runs (120 atoms): 261 to 416 s each on 60 vCPUs (AMD EPYC).", "r²SCAN+rVV10 single point of a slab in our DFT code, 5 runs (56 to 120 atoms): 58 to 491 s each on 16 vCPUs (AMD EPYC, Intel Xeon)."]}